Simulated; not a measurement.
{"formula": "Ca4AgAu3", "space_group": "Pmm2", "property": "Mössbauer parameters", "of": {"nucleus": "197Au"}, "method": {"name": "r²SCAN", "program": "dft", "known_error": "Those of linear gold(I) were 11 to 38% too small, and those of square-planar gold(III) up to 1.9 mm/s off, most of all where the measured one is near zero."}, "notes": ["Spin–orbit coupling is left out, which can move the gradients at and beside Au. In our tests it moved some heavy elements' by next to nothing, and Bi's in Bi₂Se₃ by over half.", "The line was fitted to shifts from −1.47 to +2.45 mm/s, so one outside that range may be further off."], "values": {"sites": {"Au1": {"isomer_shift_mm_per_s": null, "quadrupole_splitting_mm_per_s": 1.54, "Vzz_1e21_V_per_m2": 14.0, "asymmetry": 0.49, "Vzz_axis": "along a"}, "Au2": {"isomer_shift_mm_per_s": null, "quadrupole_splitting_mm_per_s": 1.47, "Vzz_1e21_V_per_m2": 12.8, "asymmetry": 0.69, "Vzz_axis": "along a"}, "Au3": {"isomer_shift_mm_per_s": null, "quadrupole_splitting_mm_per_s": 1.5, "Vzz_1e21_V_per_m2": 13.6, "asymmetry": 0.48, "Vzz_axis": "along a"}}}, "structure": {"cell": {"a": 4, "b": 4.601, "c": 11.099}, "sites": [["Ca", "1a", 0, 0, 0], ["Ca", "1b", 0, 0.5, 0.2752], ["Ca", "1c", 0.5, 0, 0.4911], ["Ca", "1d", 0.5, 0.5, 0.7766], ["Ag", "1a", 0, 0, 0.7111], ["Au", "1b", 0, 0.5, 0.558], ["Au", "1c", 0.5, 0, 0.2158], ["Au", "1d", 0.5, 0.5, 0.055]], "relaxed_in": "r²SCAN", "starting_structure": "a calculated one from the Alexandria database"}, "ground_state": {"method": "r²SCAN", "program": "dft", "energy_above_hull_meV_per_atom": 4, "magnetic_order": "none"}, "notes_on_the_results": {"notes": ["The parameters are for atoms at rest. Velocities are for the γ ray of 77.3 keV. The splitting has the sign of eQVzz, for the ground level's tabulated quadrupole moment Q of +547 mb (Stone, IAEA, INDC(NDS)-0833, 2021). A site's number counts its element's sites in the structure's order.", "At Au1 the isomer shift comes out as +6.49 mm/s.", "At Au2 the isomer shift comes out as +6.56 mm/s.", "At Au3 the isomer shift comes out as +6.46 mm/s.", "By Löwdin's projections in the DFT code, Au1's d orbitals hold 9.72 electrons, and dxy + dx²−y² − (dxz + dyz)/2 − dz² is −0.01, with z along the axis of Vzz; Au2's d orbitals hold 9.71 electrons, and dxy + dx²−y² − (dxz + dyz)/2 − dz² is −0.01, with z along the axis of Vzz; Au3's d orbitals hold 9.72 electrons, and dxy + dx²−y² − (dxz + dyz)/2 − dz² is −0.01, with z along the axis of Vzz. These counts move charge from anions to cations, so they compare only between sites with like neighbours, and to about 0.03 electron. A positive imbalance makes Vzz more positive, but uneven p orbitals, which aren't counted, often outweigh it.", "The isomer shift is against a source in Pt, from the density at the nucleus by a straight line that is fitted to the measured shifts of 12 sites. It misses those by nearly a fifth of their range, so the shift isn't given as a value."]}, "run_times": {"this_property": ["r²SCAN single point with electric field gradients (8 atoms, 1,950 k-points): 5.6 min on 4 vCPUs (Intel Xeon).", "r²SCAN single point with electric field gradients on a coarser k-mesh as a check (8 atoms, 880 k-points): 41 s on 4 vCPUs (AMD EPYC).", "r²SCAN single point (8 atoms, 432 k-points): 56 s on 4 vCPUs (AMD EPYC).", "Together these used 29 vCPU-minutes."]}}